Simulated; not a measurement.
{"formula": "YZrMo4", "space_group": "F-43m", "property": "optical response and colour of a metal", "method": {"name": "r²SCAN", "program": "dft", "known_error": "In our tests on 21 metals, its reflectance near 633 nm missed the measured one by 4 percentage points in the median, but by 19 to 28 in copper, TiN and AuAl₂, and in an earlier test by 38 in VN."}, "notes": ["The spectrum is that of independent particles, without local fields or spin–orbit coupling. The free electrons' damping isn't calculated, but taken as 0.1 eV. The transitions between bands are smeared by 0.1 eV, and their lifetimes, which would smooth peaks and dips, are left out.", "A reflectance is a flat surface's at normal incidence, and the colour is that of its mirror reflection in daylight. They and ε are means over polarisations. The film is free-standing and has that mean ε, and the sunlight is AM1.5G. The sphere is far smaller than the wavelength, and a value for a range is a mean over photon energy.", "The lowest plasmon is taken as the first energy at which ε₁ rises through zero with an ε₂ under 2, or under 5 if that zero is sharp. The strongest peak of energy loss can lie far higher. Over 8 eV ε₁ often grazes zero, so the plasmon can be many eV wide, and another zero could have counted. Its energy hasn't been tested against measurement."], "structure": {"cell": {"a": 7.69}, "sites": [["Y", "4a", 0, 0, 0], ["Zr", "4c", 0.25, 0.25, 0.25], ["Mo", "16e", 0.6251, 0.6251, 0.6251]], "relaxed_in": "r²SCAN", "starting_structure": "a calculated one from the Alexandria database"}, "values": {"unscreened_plasma_energy_of_free_electrons_eV": 5.01, "lowest_plasmon_eV": 10.2, "interband_onset_eV": null, "reflectance_percent": {"450 nm": 64, "550 nm": 69, "633 nm": 65, "650 nm": 65}, "permittivity_at_633_nm": {"ε1": -4.2, "ε2": 38}, "interband_ε2": {"0.5 eV": 80, "0.75 eV": 43, "1 eV": 44, "1.25 eV": 43, "1.5 eV": 49, "2 eV": 37, "3 eV": 17, "5 eV": 10}, "plasmonic_quality_−ε1/ε2_at_633_nm": 0.11, "colour_CIELAB": {"L*": 86, "a*": -3, "b*": 3, "C*": 4}, "sunlight_absorbed_by_an_opaque_piece_percent": 33, "daylight_through_a_10_nm_film_percent": 11, "absorption_of_a_small_sphere_in_water_um2_per_um3": {"400 to 700 nm": 9.8, "700 to 1350 nm": 3.1}, "mean_interband_ε2_from_800_to_2500_nm": 48}, "ground_state": {"method": "r²SCAN", "program": "dft", "energy_above_hull_meV_per_atom": 94, "magnetic_order": "none"}, "notes_on_the_results": {"notes": ["The mean ε₁ first rises through zero at 1.05 eV, but with an ε₂ of 45 that is too damped to count as a plasmon. The lowest zero that is sharp, or has little loss, is the plasmon at 10.20 eV.", "The mean ε₂ of the transitions between bands is already over 1 at 0.3 eV, the lowest energy that is looked at, so no onset is given. A clear window, in which it stays under 1 just above the plasmon, is looked for only where the plasmon lies under 5 eV.", "The absorption of a small sphere of it in water has no strong, clear peak between 0.5 and 5 eV, but rises to 53 μm² per μm³ by 5 eV. The sphere's plasmon needs ε₁ near −3.5 and a small ε₂."]}, "run_times": {"this_property": ["r²SCAN single point with independent-particle optics (6 atoms, 8×8×8 k-mesh, 106 bands, k·p interpolation between the k-points): 26 s on 4 vCPUs (AMD EPYC)."]}}